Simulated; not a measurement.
{"formula": "Ca2RhAl", "space_group": "R3m", "property": "one free layer's structure and bands, and the energy to peel it off the crystal", "method": {"name": "r²SCAN+rVV10", "program": "dft", "known_error": "In our tests its exfoliation energies lay within the wide scatter of measurements for three crystals and 35% under the one measurement for a fourth, and of gapless layers only graphene has been compared, whose work function it put 0.3 eV too low."}, "notes": ["Energies are for each Å² that the layer has in the crystal.", "The layer's values leave out spin–orbit coupling.", "The layer was relaxed with about 14 Å of vacuum between its images, keeping its symmetry, and wasn't tested for distortions or unstable vibrations. Its cell is converged to about 0.3% by its stress, with any steps made between relaxations in fixed cells.", "The space group and the ground state are the bulk crystal's, as are the sizes of the errors in the later notes, though their warnings about the method hold for the layer too."], "caution": "Some of these results are doubtful; see the notes after them.", "structure": {"free_layer": {"layer_group_in_its_standard_setting": "p-6m2", "cell": {"a": 4.243, "b": 4.243, "gamma": 120.0}, "columns": ["element", "x", "y", "height_Å"], "atoms": [["Ca", 0.0, 0.0, -1.891], ["Ca", 0.0, 0.0, 1.891], ["Rh", 0.3333, 0.6667, 0.0], ["Al", 0.6667, 0.3333, 0.0]], "relaxed_in": "r²SCAN+rVV10"}, "bulk_crystal": {"cell": {"a": 4.181, "c": 22.531}, "sites": [["Ca", "3a", 0, 0, 0], ["Ca", "3a", 0, 0, 0.1787], ["Rh", "3a", 0, 0, 0.4221], ["Al", "3a", 0, 0, 0.7562]], "relaxed_in": "r²SCAN+rVV10", "starting_structure": "a calculated one from the Alexandria database"}}, "values": {"exfoliation_energy_meV_per_Å2": 46.6, "exfoliation_energy_meV_per_atom": 176, "layer_band_gap_eV": 0.0, "layer_states_at_fermi_level_per_eV_per_atom": 0.7, "layer_work_function_eV": 2.93, "layer_magnetic_order": "none", "layer_thickness_between_outermost_nuclei_Å": 3.78, "layer_strain_when_freed_percent": 1.5, "layer_spacing_in_the_crystal_Å": 7.51, "shortest_contact_between_layers_Å": 4.24}, "ground_state": {"method": "r²SCAN+rVV10", "program": "dft", "energy_above_hull_meV_per_atom": 119, "magnetic_order": "none"}, "notes_on_the_results": {"notes": ["Those differ slightly, which adds to the error of any difference between the runs, and can by itself fail a check.", "The shortest contact between the crystal's layers is Ca–Ca, which may be partly a chemical bond, unlike those in the van der Waals crystals of our tests."]}, "run_times": {"this_property": ["r²SCAN+rVV10 single point (4 atoms, 1,521 k-points): 62 s on 4 vCPUs (Intel Xeon).", "r²SCAN+rVV10 single point (4 atoms, 1,521 k-points): 30 s on 16 vCPUs (Intel Xeon).", "r²SCAN+rVV10 single point, 4 runs (4 atoms, 169 k-points, cell with vacuum): from 20 s to 3.0 min (spin-polarised) on 4 vCPUs (Intel Xeon), summing to 6.5 min.", "r²SCAN+rVV10 relaxation in a fixed cell, 3 runs (4 atoms, 169 k-points, cell with vacuum): from 38 s (5 steps) to 69 s (4 steps) on 4 vCPUs, summing to 2.4 min.", "r²SCAN+rVV10 single point with band energies (4 atoms, 169 k-points, bands at 96 k-points, cell with vacuum): 67 s on 4 vCPUs (Intel Xeon).", "Together these used 52 vCPU-minutes."]}}